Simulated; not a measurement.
{"formula": "Ca2Rh3IrSn4", "space_group": "P-4m2", "property": "Mössbauer parameters", "of": {"nucleus": "119Sn"}, "method": {"name": "r²SCAN", "program": "dft", "known_error": "In our tests its isomer shifts missed 27 measured ones by 0.12 mm/s on average, and its splittings were typically a quarter off, and too large for tin(II)."}, "notes": ["The parameters are for atoms at rest. Velocities are for the γ ray of 23.87 keV. The splitting has the sign of eQVzz, for the excited level's tabulated quadrupole moment Q of −132 mb (Stone, IAEA, INDC(NDS)-0833, 2021). A site's number counts its element's sites in the structure's order.", "The isomer shift is against CaSnO₃ or SnO₂, from the density at the nucleus by a straight line that is fitted to the measured shifts of 27 sites. How well it ranks similar crystals hasn't been tested.", "Spin–orbit coupling is left out, which can move the gradients at and beside Ir and Sn. In our tests it moved some heavy elements' by next to nothing, and Bi's in Bi₂Se₃ by over half."], "structure": {"cell": {"a": 4.434, "c": 10.834}, "sites": [["Ca", "2g", 0, 0.5, 0.24], ["Rh", "1a", 0, 0, 0], ["Rh", "2g", 0, 0.5, 0.632], ["Ir", "1b", 0.5, 0.5, 0], ["Sn", "1c", 0.5, 0.5, 0.5], ["Sn", "1d", 0, 0, 0.5], ["Sn", "2g", 0, 0.5, 0.871]], "relaxed_in": "r²SCAN", "starting_structure": "a calculated one from the Alexandria database"}, "values": {"sites": {"Sn1": {"isomer_shift_mm_per_s": 1.67, "quadrupole_splitting_mm_per_s": 0.72, "Vzz_1e21_V_per_m2": -8.73, "asymmetry": 0, "Vzz_axis": "along c"}, "Sn2": {"isomer_shift_mm_per_s": 1.67, "quadrupole_splitting_mm_per_s": 0.65, "Vzz_1e21_V_per_m2": -7.85, "asymmetry": 0, "Vzz_axis": "along c"}, "Sn3": {"isomer_shift_mm_per_s": 1.61, "quadrupole_splitting_mm_per_s": 0.61, "Vzz_1e21_V_per_m2": -6.96, "asymmetry": 0.61, "Vzz_axis": "along c (towards a neighbouring Rh)"}}, "mean_isomer_shift_mm_per_s": 1.64}, "ground_state": {"method": "r²SCAN", "program": "dft", "energy_above_hull_meV_per_atom": 21, "magnetic_order": "none"}, "notes_on_the_results": {"notes": ["By Löwdin's projections, Sn1's valence shell holds 1.35 s and 2.71 p electrons, of which the p orbital along the axis of Vzz holds 1.03 electrons, and the two across it 0.84 each on average; Sn2's valence shell holds 1.35 s and 2.71 p electrons, of which the p orbital along the axis of Vzz holds 1.02 electrons, and the two across it 0.84 each on average; Sn3's valence shell holds 1.37 s and 2.87 p electrons, of which the p orbital along the axis of Vzz holds 0.98 electrons, and the two across it 0.95 each on average. These counts move charge from anions to cations, so they compare only between sites with like neighbours, and to about 0.03 electron. In our tests an imbalance of under 0.2 electron followed the gradient poorly. In a few test crystals an s electron was worth about +3.6 mm/s of shift, and a p electron −0.4."]}, "run_times": {"this_property": ["r²SCAN single point with electric field gradients (10 atoms, 1,960 k-points): 29 s on 16 vCPUs (AMD EPYC).", "r²SCAN single point with electric field gradients (10 atoms, 800 k-points): 47 s on 4 vCPUs (AMD EPYC).", "r²SCAN single point (10 atoms, 384 k-points): 40 s on 4 vCPUs (AMD EPYC).", "Together these used 14 vCPU-minutes."]}}